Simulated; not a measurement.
{"formula": "La2PbTe", "space_group": "P4/mmm", "property": "relaxed structure and formation energy", "method": {"name": "r²SCAN+rVV10", "program": "our DFT code", "known_error": "On compounds with a large volume per atom in our tests, it missed measured formation enthalpies by 0.06 eV per atom and volumes by 1.7% on average. Its competing phases and elements may have used any of our builds. Put on one zero, their energies agreed within 0.13 meV per atom in nine of ten, but about one magnetic run in fifty ended in another state."}, "notes": ["A learned potential took the relaxation's first steps, and DFT finished it. No distortion of lower symmetry was looked for, except any that an order of spins or orbitals brings, so the crystal may be unstable against one.", "The values with spin–orbit coupling rest on a further run, with no atom moved. All the others leave it out. In our tests on six compounds, our DFT code and VASP differed by 0.01 eV per atom on average in the coupling's effect on the formation energy.", "The hull is built from a list of measured and predicted phases of these elements, in the same method. Most of those were relaxed by a learned potential and then loosely by DFT, which in a few left the potential's cell as it was.", "Without spin–orbit coupling, which lowers free atoms of Tl, Pb, Bi and Po, the cohesive energy is too high.", "The states at the Fermi level are averaged over about 0.1 eV.", "A label such as La1 counts that element's sites, in the structure's order.", "The formation energy is relative to double hcp La, fcc Pb and trigonal Te.", "Our list of phases has no other structure of this formula, so none was compared."], "values": {"formation_energy_eV_per_atom": -1.378, "energy_above_hull_meV_per_atom": 0, "cohesive_energy_eV_per_atom": 4.89, "band_gap_eV": 0.0, "states_at_fermi_level_per_eV_per_atom": 0.28, "unenhanced_sommerfeld_coefficient_mJ_per_K2_per_mol_of_atoms": 0.65, "density_g_per_cm3": 7.28, "volume_Å3_per_atom": 34.94, "magnetic_order": "none", "formation_energy_with_spin_orbit_eV_per_atom": -1.407, "band_gap_with_spin_orbit_eV": 0.0, "states_at_fermi_level_with_spin_orbit_per_eV_per_atom": 0.25, "dimensions_of_bonding": 3, "is_polar": false, "nearest_neighbours_Å": {"La–Pb": 3.26, "La–Te": 3.26}, "neighbours": {"La1": "2 Pb at 3.26 Å and 4 Te at 3.27 Å", "La2": "2 Te at 3.26 Å and 4 Pb at 3.27 Å", "Pb": "6 La (2 at 3.26 and 4 at 3.27 Å) [octahedron]", "Te": "6 La (2 at 3.26 and 4 at 3.27 Å) [TeLa₆ octahedron]"}, "lowest_mixture_of_other_formulas": [{"formula": "PbLa3Te2", "space_group": "Immm", "share_of_atoms": 0.75, "formation_energy_eV_per_atom": -1.561, "structure_is_from": "Alexandria"}, {"formula": "La4Pb3", "space_group": "I-43d", "share_of_atoms": 0.125, "formation_energy_eV_per_atom": -0.839, "structure_is_from": "the Materials Project"}, {"formula": "La3Pb4", "space_group": "Cmcm", "share_of_atoms": 0.125, "formation_energy_eV_per_atom": -0.752, "structure_is_by_analogy": true}], "energy_above_that_mixture_meV_per_atom": -8}, "structure": {"cell": {"a": 4.628, "c": 6.526}, "sites": [["La", "1a", 0, 0, 0], ["La", "1d", 0.5, 0.5, 0.5], ["Pb", "1b", 0, 0, 0.5], ["Te", "1c", 0.5, 0.5, 0]], "relaxed_in": "r²SCAN+rVV10", "before_relaxation": {"source": "a calculated one from the Alexandria database", "space_group": "P4/mmm", "cell": {"a": 4.64, "c": 6.55}, "sites": [["La", "1a", 0, 0, 0], ["La", "1d", 0.5, 0.5, 0.5], ["Pb", "1b", 0, 0, 0.5], ["Te", "1c", 0.5, 0.5, 0]]}}, "notes_on_the_results": {"notes": ["Through its 4 Te, La1 shares edges with 4 La, and corners with 12 La (La–Te–La 90 to 180°). Through its 2 Te, La2 shares corners with 10 La (La–Te–La 90 to 180°). That count leaves out Pb.", "The relaxed crystal is itself among the listed phases, one from Alexandria.", "No lower state came from starting with parallel spins.", "Its electrons could fill whole bands, but these overlap the next by at least 1.03 eV."]}, "run_times": {"relaxation_and_ground_state": ["The learned potential PET-MAD, first guess at the structure, which DFT may not use (4 atoms): 16 s on 4 vCPUs (AMD EPYC).", "Our DFT code, r²SCAN+rVV10 single point, 4 runs (4 atoms): from 5 s (64 k-points, spin-polarised) to 8 s (256 k-points, spin-polarised, light settings) on 4 vCPUs, summing to 25 s.", "Our DFT code, r²SCAN+rVV10 relaxation, 2 runs (4 atoms): 6 s (256 k-points, 3 steps) and 47 s (1,400 k-points, 4 steps) on 4 vCPUs.", "Our DFT code, r²SCAN+rVV10 single point with band energies (4 atoms, 288 k-points, bands at 157 k-points): 11 s on 4 vCPUs (Intel Xeon Platinum 8488C).", "Our DFT code, r²SCAN+rVV10 single point with density of states (4 atoms, 1,000 k-points): 14 s on 4 vCPUs (Intel Xeon 6975P-C).", "Our DFT code, r²SCAN+rVV10+SOC single point with density of states (4 atoms, 1,000 k-points): 40 s on 4 vCPUs (Intel Xeon Platinum 8488C).", "Together these used 11 vCPU-minutes."]}}